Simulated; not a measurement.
{"formula": "HfFeSn", "space_group": "Cmcm", "property": "electric field gradients and quadrupole couplings", "method": {"name": "r²SCAN", "program": "dft", "known_error": "In our tests on 74 crystals, none a known magnet or with a U, 83 quadrupole couplings lay typically 10% from the measured ones, but small ones can be far off, and in four salts with nearly degenerate d orbitals Fe's Mössbauer splittings were mostly 1.6 to 3 times too large."}, "notes": ["The gradients are for atoms at rest. Vzz is the tensor's principal value of largest size. A coupling is the size of eQVzz/h, for the isotope's tabulated quadrupole moment Q (Stone, IAEA, INDC(NDS)-0833, 2021).", "Spin–orbit coupling is left out, which can move the gradients at and beside Hf and Sn. In our tests it moved some heavy elements' by next to nothing, and Bi's in Bi₂Se₃ by over half.", "The gradients are those of the magnetic state, whose order, uneven filling of the orbitals or slight distortion can give a site a gradient or an asymmetry that the structure's symmetry forbids. Where it makes a site's atoms differ, the largest is given. An NQR line leaves out the hyperfine field of that order, which would split it.", "The remaining notes are on the crystal's structure and ground state.", "r²SCAN puts the magnetic metals Cr, Fe and Co too low in energy beside many of their compounds, so one that has been made can seem unstable, most of all where that element is among its competing phases.", "r²SCAN can give a metal moments that are too large, or that the real one lacks, and can choose the wrong order."], "caution": "Some of these results are doubtful; see the notes after them.", "structure": {"cell": {"a": 4.342, "b": 11.328, "c": 4.376}, "sites": [["Hf", "4c", 0, 0.1034, 0.25], ["Fe", "4c", 0, 0.7562, 0.25], ["Sn", "4c", 0, 0.3885, 0.25]], "relaxed_in": "r²SCAN", "starting_structure": "a calculated one from the Alexandria database"}, "values": {"sites": {"Hf": {"Vzz_1e21_V_per_m2": 3.93, "asymmetry": 0.49, "Vzz_axis": "along a", "isotope": "177Hf", "quadrupole_coupling_size_MHz": 320, "highest_NQR_line_MHz": 66.9}, "Fe": {"Vzz_1e21_V_per_m2": 1.56, "asymmetry": 0.04}, "Sn": {"Vzz_1e21_V_per_m2": 10.2, "asymmetry": 0.92}}}, "ground_state": {"method": "r²SCAN", "program": "dft", "energy_above_hull_meV_per_atom": 127, "magnetic_order": "antiferromagnetic"}, "notes_on_the_results": {"notes": ["At Fe and Sn, a coarser mesh of k-points may change the gradient by up to a quarter, or by 0.04 × 10²¹ V/m² where it is small.", "Where the asymmetry is near 1, Vzz's sign and axis say little.", "The remaining notes are on the crystal's structure and ground state.", "Another structure of this formula, one built by analogy with a form of HfFeSi, in space group Pnma, lies 70 meV per atom below the crystal."]}, "run_times": {"this_property": ["r²SCAN single point with electric field gradients, 2 runs (12 atoms, spin-polarised): 54 s (384 k-points) and 63 s (880 k-points) on 16 vCPUs (Intel Xeon)."]}}